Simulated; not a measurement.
{"formula": "In2Te3", "space_group": "R-3m", "property": "electron–phonon coupling and superconductivity", "method": {"name": "An attempt at harmonic phonons and their coupling to the electrons by linear response in PBEsol, with spin–orbit coupling", "program": "dft", "known_error": "In our tests on 11 heavy superconductors it gave 0.4 to 3.4 times the measured transition temperatures, and typically 0.8 times."}, "notes": ["The second relaxation and the linear response have no dispersion forces.", "The second relaxation has no spin–orbit coupling.", "It's in PBEsol since the DFT code's linear response in r²SCAN doesn't take spin–orbit coupling.", "The remaining notes are on the crystal's structure and ground state.", "A real form can lie above another if it is made at high pressure or temperature. DFT can also misrank two forms, as r²SCAN puts rutile above anatase, and hcp Co above bcc."], "caution": "The crystal's structure or ground state is in some doubt; see the notes after the results.", "values": {"electron_phonon_coupling_lambda": null, "superconducting_temperature_K": null}, "structure": {"cell": {"a": 4.265, "c": 29.464}, "sites": [["In", "6c", 0, 0, 0.3998], ["Te", "3a", 0, 0, 0], ["Te", "6c", 0, 0, 0.2163]], "relaxed_in": "r²SCAN+rVV10", "starting_structure": "a calculated one from the Materials Project"}, "ground_state": {"method": "r²SCAN+rVV10", "program": "dft", "energy_above_hull_meV_per_atom": 50, "magnetic_order": "none"}, "notes_on_the_results": {"notes": ["No value is given. In PBEsol it has an imaginary harmonic phonon, of 1.9i meV at q = (0, 0, 1.5) in the reciprocal axes of the cell that is given, which is small enough to be an error of the meshes or the functional. Over the two modes of that frequency, Te has 89% of the atoms' mean square displacement and In 11%. That displacement is 100% in the plane of a and b. Of the mean square motion between Te and its nearest neighbours (In), 31% is along the bonds and the rest across them. There were 3 runs, in which the phonons' mesh, the k-points and the Fermi surface's mesh stood for supercells of the following widths. At 14, 27 and 82 Å, some phonons came out imaginary between the calculated wavevectors. At 15, 31 and 93 Å, the same happened. At 17, 34 and 103 Å, a calculated phonon was imaginary, at 1.9i meV. No larger mesh was tried, by our limits on a calculation's memory and time. For the linear response, the crystal was first relaxed again in PBEsol, where its volume is 4.1% smaller, its cell's proportions change by 5% and its atoms move by up to 0.13 Å.", "The remaining notes are on the crystal's structure and ground state.", "The crystal lies 50 meV per atom above another structure of this formula, one from our own calculations in space group Cc."]}, "run_times": {"this_property": ["PBEsol single point (5 atoms, 64 k-points): 4 s on 4 vCPUs (AMD EPYC).", "PBEsol relaxation, 2 runs (5 atoms, 6 steps): 14 s (338 k-points) and 18 s (722 k-points) on 4 vCPUs (AMD EPYC).", "PBEsol+SOC DFPT electron–phonon coupling with its ground state, Boltzmann resistivity and Eliashberg equations, stopped early after an imaginary phonon, 3 runs (5 atoms): from 74 min (128 k-points, 16-point q-mesh) to 2.8 h (200 k-points, 25-point q-mesh) on 60 vCPUs (Intel Xeon), summing to 5.9 h.", "Together these used 357 vCPU-hours."]}}